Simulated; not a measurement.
{"formula": "MgPd2PtO6", "space_group": "Cmmm", "property": "point defect", "of": {"defect": "interstitial Pd"}, "method": {"name": "HSE06 supercell at one k-point, with the atoms held where r²SCAN left them after a search in PBEsol, and corrected for its size", "program": "VASP 6.6.1, with our DFT code for the band gap and the permittivities, and pydefect 0.10.1 for the correction", "known_error": "This sort of defect wasn't checked systematically, but donors' levels deeper than 0.1 eV were 0.3 eV from measured ones on average, and anion vacancies' 0.5 eV; those tests had no host whose gap r²SCAN closes."}, "notes": ["Charges from +4 to 0 were calculated, in a supercell of 80 atoms whose images lie 9.5 Å apart. There, at one mean-value k-point, away from Γ, VASP relaxed 21 defect structures with PBEsol, and then, with r²SCAN, the best at each charge that the defect held. A relaxation stops, often at its first step in the second functional, once it is predicted to gain under 4 meV more in the first or 8 meV in the second, and that gain is counted. One that runs out of steps may have up to 50 meV left. The size correction (after Kumagai and Oba) uses a static permittivity of 18 to 28 by axis, from our DFT code's perturbation theory with r²SCAN. That functional gives this crystal a direct gap of only 0.07 eV, so the permittivity is a rough one, from a coarse k-mesh that avoids the points of high symmetry.", "VASP then ran HSE06 on two of the defect's structures and on the perfect cell, with the atoms held. Those are the states that were stable in r²SCAN or might become so, with any other spin that lay lowest in PBEsol but that neither of the two could hold, and the hybrid hasn't tested any other charge. The valence-band top is the perfect cell's highest level, moved by r²SCAN's step from its k-point to the true top, and the gap of 0.5 eV is HSE06's by our DFT code. Spin–orbit coupling is left out, and may narrow that gap by up to a few tenths of an eV.", "Where Pd has a partly filled d or f shell, its levels are less sure, since its structures and spins come from semilocal functionals, and a hybrid too can misplace such a shell.", "Each charge's spin was chosen at a k-point that splits degenerate levels, and in PBEsol unless another came close there, so a higher one may be the true one. Only its likeliest places were calculated, so a lower one may have been missed. Only the nearest neighbours are listed, so longer bonds may be left out."], "caution": "Some of these results are doubtful; see the notes after them.", "structure": {"cell": {"a": 7.094, "b": 9.887, "c": 3.153}, "sites": [["Mg", "2a", 0, 0, 0], ["Pd", "4f", 0.25, 0.25, 0.5], ["Pt", "2b", 0.5, 0, 0], ["O", "4j", 0, 0.149, 0.5], ["O", "8p", 0.2101, 0.3737, 0]], "relaxed_in": "r²SCAN", "starting_structure": "a calculated one from the Open Quantum Materials Database"}, "values": {"host_band_gap_eV": 0.49, "stable_charges": [1, 0], "further_charges_may_be_stable": true, "transition_levels": [{"charges": "+1/0", "above_valence_band_eV": null, "below_conduction_band_eV": null}]}, "ground_state": {"method": "r²SCAN", "program": "our DFT code", "energy_above_hull_meV_per_atom": 39, "magnetic_order": "none"}, "notes_on_the_results": {"notes": ["As the Fermi level rises through the gap, the defect's charge goes from +1 to 0. (+1/0) isn't settled: at a charge of 0, a further electron may well be held like the one before it, but this method can't show by how much. It isn't known whether the defect can turn negative.", "Counting from the valence-band top, the study from r²SCAN's energies, in the same gap, has (+1/0) not settled.", "At a charge of +1, with one unpaired electron and 55% of the atoms' spin on two Pd and one O, it has 3 O at 1.95 to 2.05 Å, and one Pd atom has moved 1.0 Å away from it.", "These further numbers aren't settled. By HSE06's own states, at +1 and 0, (+1/0) lies 0.52 eV inside the conduction band.", "In r²SCAN the crystal's bands meet or nearly do, so its step to the valence-band top is rough.", "The remaining notes are on the crystal's structure and ground state.", "In r²SCAN, a gap as narrow as this crystal's is often half the real one, or less.", "Spin–orbit coupling takes the ground state's density of states at the Fermi level from 0.00 to 0.06 per eV per atom."]}, "run_times": {"this_property": ["Our DFT code, r²SCAN single point, 2 runs (10 atoms): 8 s (105 k-points) and 12 s (360 k-points) on 4 vCPUs (AMD EPYC).", "Our DFT code, HSE06 single point with band energies, 2 runs (10 atoms, 150 k-points, bands at 4 k-points): 76 to 77 s each on 16 vCPUs (AMD EPYC).", "Our DFT code, HSE06 single point (10 atoms, 150 k-points): 38 s on 16 vCPUs (AMD EPYC).", "Our DFT code, r²SCAN single point with band energies (10 atoms, 189 k-points, bands at 4 k-points): 9 s on 4 vCPUs (AMD EPYC).", "Our DFT code, r²SCAN DFPT permittivity and Born charges with their ground state (10 atoms, 105 k-points): 1.7 min on 16 vCPUs (AMD EPYC).", "Our DFT code, r²SCAN DFPT Γ-point phonons with their ground state (10 atoms, 105 k-points): 9.4 min on 16 vCPUs (AMD EPYC).", "pydefect, finite-size charge corrections, 25 runs: 2 to 3 s each on 4 vCPUs, summing to 55 s.", "Its runs, timed or not, include those on the perfect crystal, and the semilocal search for the defect's structures."]}}